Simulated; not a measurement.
{"formula": "Sr2MnRh2", "space_group": "Immm", "property": "relaxed structure and formation energy", "method": {"name": "r²SCAN", "program": "dft", "known_error": "On magnetic metals in our tests, it missed measured formation enthalpies by 0.08 eV per atom and volumes by 2% on average. Its competing phases and elements may have used any of our builds. Put on one zero, their energies agreed within 0.13 meV per atom in nine of ten, but about one magnetic run in fifty ended in another state."}, "notes": ["A learned potential took the relaxation's first steps, and DFT finished it. No distortion of lower symmetry was looked for, except any that an order of spins or orbitals brings, so the crystal may be unstable against one.", "The hull is built from a list of measured and predicted phases of these elements, in the same method. Most of those were relaxed by a learned potential and then loosely by DFT, which in a few left the potential's cell as it was.", "In our tests the cohesive energies of 22 transition metals missed by 0.4 eV per atom on average, and a compound carries its elements' errors in proportion.", "The states at the Fermi level are averaged over about 0.1 eV.", "Our list of phases has no other structure of this formula, so none was compared.", "r²SCAN can give a metal moments that are too large, or that the real one lacks, and can choose the wrong order."], "structure": {"cell": {"a": 4.163, "b": 5.882, "c": 9.441}, "sites": [["Sr", "4i", 0, 0, 0.3026], ["Mn", "2b", 0, 0.5, 0.5], ["Rh", "4g", 0, 0.2534, 0]], "relaxed_in": "r²SCAN", "before_relaxation": {"source": "a calculated one from the Alexandria database", "space_group": "Immm", "cell": {"a": 4.197, "b": 5.826, "c": 9.54}, "sites": [["Sr", "4i", 0, 0, 0.301], ["Mn", "2b", 0, 0.5, 0.5], ["Rh", "4g", 0, 0.2531, 0]]}}, "values": {"formation_energy_eV_per_atom": -0.279, "energy_above_hull_meV_per_atom": 12, "cohesive_energy_eV_per_atom": 3.82, "band_gap_eV": 0.0, "states_at_fermi_level_per_eV_per_atom": 0.43, "unenhanced_sommerfeld_coefficient_mJ_per_K2_per_mol_of_atoms": 1.02, "density_g_per_cm3": 6.26, "volume_Å3_per_atom": 23.11, "magnetic_order": "antiferromagnetic", "kind_of_order_is_decided_in_this_method": true, "net_moment_μB_per_formula_unit": 0.0, "dimensions_of_bonding": 3, "is_polar": false, "nearest_neighbours_Å": {"Mn–Rh": 2.56, "Sr–Rh": 3.15}, "neighbours": {"Sr": "6 Rh (4 at 3.15 and 2 at 3.22 Å), 4 Mn (2 at 3.48 and 2 at 3.53 Å) and 5 Sr (1 at 3.73 and 4 at 3.74 Å)", "Mn": "4 Rh at 2.56 Å and 8 Sr (4 at 3.48 and 4 at 3.53 Å) [icosahedron]", "Rh": "2 Mn at 2.56 Å (109° apart), 2 Rh at 2.90 and 2.98 Å and 6 Sr (4 at 3.15 and 2 at 3.22 Å)"}, "lowest_mixture_of_other_formulas": [{"formula": "Sr5Rh2", "space_group": "C2/c", "share_of_atoms": 0.525, "formation_energy_eV_per_atom": -0.195, "structure_is_from": "Alexandria"}, {"formula": "MnRh", "space_group": "Pm-3m", "share_of_atoms": 0.4, "formation_energy_eV_per_atom": -0.42, "structure_is_from": "the Materials Project"}, {"formula": "SrRh2", "space_group": "Fd-3m", "share_of_atoms": 0.075, "formation_energy_eV_per_atom": -0.278, "structure_is_from": "the Materials Project"}], "energy_above_that_mixture_meV_per_atom": 12}, "notes_on_the_results": {"notes": ["The formation energy is relative to fcc Sr (ferromagnetic in r²SCAN, unlike the real metal; the moments lower that metal by about 8 meV per Sr atom), antiferromagnetic δ-Mn (lower in r²SCAN than its usual form) and fcc Rh."]}, "run_times": {"relaxation_and_ground_state": ["The learned potential PET-OMat, first guess at the structure, which DFT may not use (5 atoms): 8 s on 4 vCPUs (AMD EPYC).", "r²SCAN single point, 5 runs (5 atoms, spin-polarised): from 7 s (80 k-points) to 30 s (864 k-points) on 4 vCPUs (AMD EPYC), summing to 82 s.", "r²SCAN single point, 6 runs (10 atoms, spin-polarised): from 8 s (240 k-points, light settings) to 19 s (384 k-points) on 16 vCPUs (AMD EPYC), summing to 75 s.", "r²SCAN relaxation, 3 runs (spin-polarised): from 12 s (5 atoms, 320 k-points, 5 steps) to 24 s (10 atoms, 384 k-points, 4 steps) on 16 vCPUs (AMD EPYC), summing to 52 s.", "r²SCAN single point with band energies (10 atoms, 384 k-points, bands at 298 k-points, spin-polarised): 44 s on 16 vCPUs (AMD EPYC).", "Together these used 52 vCPU-minutes."]}}